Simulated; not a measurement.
{"formula": "LiPrO2", "space_group": "P2_1/c", "property": "point defect", "of": {"defect": "interstitial H"}, "method": {"name": "r²SCAN supercell at one k-point, searched from several starting structures in PBEsol, corrected for its size, and set against HSE06's band edges", "program": "VASP 6.6.1, with our DFT code for the band edges and the permittivity, and pydefect 0.10.1 for the correction", "known_error": "Hydrogen's levels were 0.07 eV from measured ones on average in eight semiconductors, though in wide gaps it came out deep where a shallow state is also seen; formation energies were 0.5 eV off for Schottky and Frenkel pairs, nearly all in halides, and a like calculation of neutral oxygen vacancies was 0.8 eV off."}, "notes": ["Charges from +1 to −1 were calculated, in a supercell of 64 atoms whose images lie 9.5 Å apart. There, at one mean-value k-point, away from Γ, VASP relaxed twelve defect structures with PBEsol, and then, with r²SCAN, the best at each charge that the defect held. A relaxation stops, often at its first step in the second functional, once it is predicted to gain under 4 meV more in the first or 8 meV in the second, and that gain is counted. One that runs out of steps may have up to 50 meV left. The size correction (after Kumagai and Oba) uses a static permittivity of 15.1 to 19.5 by axis.", "Aligned by the mean electrostatic potential, HSE06's valence-band top lies 0.74 eV below r²SCAN's, and its conduction-band bottom 0.22 eV above r²SCAN's, whose gap is 3.99 eV with the supercell's settings. The 4f electrons of Pr are held in the core, so any band edge, level or trapping that they would bring is left out. Unless it is said below, a deep level stays put while those edges move, so its depth changes by that edge's shift.", "The competing phases have Pr only as trivalent, so a real phase with another valence could raise the defect's least cost.", "Only its likeliest places were calculated, so a lower one may have been missed. Only the nearest neighbours are listed, so longer bonds may be left out. HSE06 often makes so wide a gap too narrow, by a few tenths of an eV or, in the widest, by over 2 eV, so levels may lie further from one edge or both than is given, and one just inside the true gap may be missed. The edges' error also passes into the formation energies of charged states, and of those with a shallow or localised carrier.", "The remaining notes are on the crystal's structure and ground state.", "Pr is calculated as trivalent, with its 4f electrons held in the core, so their moment and levels are left out. Its PAW file is pslibrary's, regenerated with an added f projector that was set by agreement with VASP.", "Pr's filled 4f level can really lie above the anions' bands, and narrow the gap greatly.", "The gap in r²SCAN is usually too narrow, unless a real 4f level lies inside it."], "caution": "Some of these results are doubtful; see the notes after them.", "values": {"host_band_gap_eV": 4.96, "stable_charges": [1, -1], "transition_levels": [{"charges": "+1/-1", "above_valence_band_eV": 3.26, "below_conduction_band_eV": 1.7}], "formation_energy_with_fermi_level_at_valence_band_top_eV": {"+1": -1.62, "-1": 4.89}, "formation_energy_with_fermi_level_in_mid_gap_eV": 0.86, "growth_for_these_energies": {"favours_the_defect": "most", "chemical_potentials_from_elements_at_0_K_eV": {"H": -0.71}, "in_equilibrium_with": ["H₂ gas at 1000 K and 1 bar"]}}, "structure": {"cell": {"a": 5.813, "b": 6.146, "c": 5.827, "beta": 102.26}, "sites": [["Li", "4e", 0.1638, 0.1418, 0.1888], ["Pr", "4e", 0.2989, 0.57, 0.1984], ["O", "4e", 0.0733, 0.6305, 0.7961], ["O", "4e", 0.4084, 0.2386, 0.9838]], "relaxed_in": "r²SCAN", "starting_structure": "a calculated one from the Materials Project"}, "ground_state": {"method": "r²SCAN", "program": "our DFT code", "energy_above_hull_meV_per_atom": 0, "magnetic_order_without_4f_moments": "none"}, "notes_on_the_results": {"notes": ["The level (+1/−1) takes more than one electron at once (negative U), and there the charge 0 lies 0.85 eV higher with its electron self-trapped (and its self-interaction taken out).", "At a charge of +1, it has 1 O at 0.99 Å. At a charge of −1, it has 1 Li at 1.68 Å and 3 Pr at 2.20 to 2.38 Å.", "These further numbers aren't settled. The distortion that traps the electron costs 2.93 eV, so that its light would peak at 1.18 eV.", "With the Fermi level at the valence-band top, the formation energy is 2.49 eV at a charge of 0. By these runs that charge is never stable.", "H₂ is taken as no richer than at 1000 K and 1 bar, and all else is at 0 K. Steam and hydrogen's other gaseous compounds are counted only as solids at 0 K, so in a crystal that hydrogen reduces easily the true formation energy is higher. With the Fermi level less than 1.62 eV above the valence-band top, or less than 0.06 eV below the conduction-band bottom, its energy is below zero, so it would form until it had pushed the Fermi level back.", "The remaining notes are on the crystal's structure and ground state.", "Learned potentials relaxed some other structures of this formula and put them higher, and DFT didn't calculate them, so one may still be lower."]}, "run_times": {"this_property": ["Our DFT code, r²SCAN single point (16 atoms, 48 k-points): 10 s on 4 vCPUs (AMD EPYC).", "Our DFT code, HSE06 single point with band energies (16 atoms, 30 k-points, bands at 3 k-points): 73 s on 16 vCPUs (AMD EPYC).", "Our DFT code, r²SCAN single point with band energies (16 atoms, 90 k-points, bands at 4 k-points): 12 s on 4 vCPUs (AMD EPYC).", "Our DFT code, r²SCAN DFPT Γ-point phonons, permittivity and Born charges with their ground state (16 atoms, 48 k-points, 4×4×4 k-mesh for the field's response in a reduced basis, 128-point k-mesh for the sum of the electric susceptibility): 4.5 min on 16 vCPUs (AMD EPYC).", "pydefect, finite-size charge corrections, 18 runs: 1 to 3 s each on 4 vCPUs, summing to 40 s.", "Its runs, timed or not, include those on the perfect crystal, and any on an element, but not those behind its hull of competing phases."]}}